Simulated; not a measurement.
{"formula": "Ca2SiS4", "space_group": "Pnma", "property": "point defect", "of": {"defect": "S on Si's site"}, "method": {"name": "DD-RSH-CAM supercell at one k-point, with the atoms held where r²SCAN left them after a search in PBEsol, and corrected for its size", "program": "VASP 6.6.1, with our DFT code for the band gap and the permittivities, and pydefect 0.10.1 for the correction"}, "notes": ["Charges from +2 to −4 were calculated, in a supercell of 56 atoms whose images lie 10.3 Å apart. There, at one mean-value k-point, away from Γ, VASP relaxed 27 defect structures with PBEsol, and then, with r²SCAN, the best at each charge that the defect held. A relaxation stops, often at its first step in the second functional, once it is predicted to gain under 4 meV more in the first or 8 meV in the second, and that gain is counted. One that runs out of steps may have up to 50 meV left. The size correction (after Kumagai and Oba) uses a static permittivity of 7.5 to 8.0 by axis.", "Only the nearest neighbours are listed, so longer bonds may be left out.", "The remaining notes are on the crystal's structure and ground state.", "The gap in r²SCAN is typically 20 to 30% too narrow, by our tests."], "caution": "Some of these results are doubtful; see the notes after them.", "structure": {"cell": {"a": 13.585, "b": 8.19, "c": 6.218}, "sites": [["Ca", "4a", 0, 0, 0], ["Ca", "4c", 0.227, 0.25, 0.4828], ["Si", "4c", 0.4067, 0.25, 0.9055], ["S", "4c", 0.0532, 0.25, 0.7223], ["S", "4c", 0.4074, 0.25, 0.2455], ["S", "8d", 0.167, 0.5438, 0.2688]], "relaxed_in": "r²SCAN", "starting_structure": "a calculated one from the Materials Project"}, "values": {"host_band_gap_eV": 5.28, "stable_charges": [2, 1, 0, -1, -2, -4], "transition_levels": [{"charges": "+2/+1", "above_valence_band_eV": 1.63, "below_conduction_band_eV": 3.65}, {"charges": "+1/0", "above_valence_band_eV": 1.98, "below_conduction_band_eV": 3.3}, {"charges": "0/-1", "above_valence_band_eV": 2.87, "below_conduction_band_eV": 2.42}, {"charges": "-1/-2", "above_valence_band_eV": 3.07, "below_conduction_band_eV": 2.21}, {"charges": "-2/-4", "above_valence_band_eV": 4.15, "below_conduction_band_eV": 1.13}]}, "ground_state": {"method": "r²SCAN", "program": "our DFT code", "energy_above_hull_meV_per_atom": 0, "magnetic_order": "none"}, "notes_on_the_results": {"notes": ["VASP then ran DD-RSH-CAM on seven of the defect's structures and on the perfect cell, with the atoms held. Those are the states that were stable in r²SCAN or might become so, and the hybrid hasn't tested any other charge. The valence-band top is the perfect cell's highest level, moved by r²SCAN's step from its k-point to the true top, and the gap of 5.3 eV is DD-RSH-CAM's by our DFT code. DD-RSH-CAM's share of exact exchange falls from 100% at short range to 24% at long range, which is the inverse of the crystal's electronic permittivity, and is half way between at 0.4 Å.", "As the Fermi level rises through the gap, the defect's charge goes from +2 to +1, then 0, then −1, then −2, then −4. (+2/+1) lies 1.63 eV above the valence-band top and 3.65 eV below the conduction-band bottom. (+1/0) lies 1.98 eV above the valence-band top and 3.30 eV below the conduction-band bottom. (0/−1) lies 2.87 eV above the valence-band top and 2.42 eV below the conduction-band bottom. (−1/−2) lies 3.07 eV above the valence-band top and 2.21 eV below the conduction-band bottom. (−2/−4) lies 4.15 eV above the valence-band top and 1.13 eV below the conduction-band bottom. It takes more than one electron at once (negative U), and there the charge −3 lies 0.44 eV higher.", "Counting from the valence-band top, the study from r²SCAN's energies, in HSE06's gap of 4.3 eV, has (+2/+1) at 0.84 eV; (+1/0) at 1.21 eV; (0/−1) at 2.24 eV; (−1/−2) at 2.43 eV; (−2/−4) at 3.40 eV. That puts (+2/+1) 3.42 eV, (+1/0) 3.04 eV, (0/−1) 2.01 eV, (−1/−2) 1.83 eV and (−2/−4) 0.86 eV below HSE06's conduction-band bottom.", "At a charge of +2, it has 4 S at 1.98 to 2.04 Å, where Si had 4 S at 2.11 to 2.14 Å. At a charge of +1, with one unpaired electron and 67% of the atoms' spin on one S, it has 3 S at 2.04 to 2.07 Å, where Si had 4 S at 2.11 to 2.14 Å (of which 1 S is now 2.56 Å away). At a charge of 0, it has 3 S at 2.11 Å, where Si had 4 S at 2.11 to 2.14 Å (of which 1 S is now 2.97 Å away), and one S atom has moved 0.9 Å away from the defect's site. At a charge of −1, with one unpaired electron and 92% of the atoms' spin on two S, it has 2 S at 2.04 to 2.07 Å, where Si had 4 S at 2.11 to 2.14 Å (of which 2 S are now 2.80 to 3.62 Å away), and lies 0.4 Å off the site, and one S atom has moved 1.7 Å away from the defect's site. At a charge of −2, it has 2 S at 2.08 Å, where Si had 4 S at 2.11 to 2.14 Å (of which 2 S are now 3.53 to 3.59 Å away), and lies 0.9 Å off the site, and one S atom has moved 1.7 Å away from the defect's site.", "At a charge of 0, DD-RSH-CAM leaves a force of 0.9 eV/Å, net of any in the perfect cell, on an atom, so that state might gain up to some tenths of an eV by relaxing.", "The charge −1 is stable by only 0.10 eV, which is within this method's error, so it may not be stable at all.", "The remaining notes are on the crystal's structure and ground state.", "Learned potentials relaxed some other structures of this formula and put them higher, and DFT didn't calculate them, so one may still be lower."], "on_the_method": {"known_error": "This sort of defect wasn't checked systematically, but donors' levels deeper than 0.1 eV were 0.4 eV from measured ones on average, and anion vacancies' 0.2 eV."}}, "run_times": {"this_property": ["Our DFT code, r²SCAN DFPT permittivity and Born charges with their ground state (28 atoms, 18 k-points, further k-points of its own for the field's response): 26 s on 16 vCPUs (AMD EPYC).", "Our DFT code, RPA@r²SCAN dielectric matrix at one q-point with its ground state (28 atoms, 2 k-points, 2,886 empty bands, 100 eV screening cutoff): 4.5 min on 16 vCPUs (AMD EPYC).", "Our DFT code, DD-RSH-CAM single point (28 atoms, 8 k-points): 2.4 min on 16 vCPUs (AMD EPYC).", "Our DFT code, DD-RSH-CAM's screened stand-in single point with band energies (28 atoms, 8 k-points, bands at 1 k-point): 2.4 min on 16 vCPUs (AMD EPYC).", "Our DFT code, r²SCAN single point (28 atoms, 18 k-points): 15 s on 4 vCPUs (Intel Xeon 6975P-C).", "Our DFT code, HSE06 single point with band energies (28 atoms, 8 k-points, bands at 1 k-point): 2.2 min on 16 vCPUs (AMD EPYC).", "Our DFT code, r²SCAN single point with band energies (28 atoms, 32 k-points, bands at 4 k-points): 11 s on 16 vCPUs (AMD EPYC).", "Our DFT code, r²SCAN DFPT Γ-point phonons, permittivity and Born charges with their ground state (28 atoms, 18 k-points, further k-points of its own for the field's response): 91 s on 16 vCPUs (AMD EPYC).", "pydefect, finite-size charge corrections, 34 runs: 2 to 3 s each on 4 vCPUs, summing to 74 s.", "Its runs, timed or not, include those on the perfect crystal, and the semilocal search for the defect's structures."]}}